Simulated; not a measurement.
{"formula": "Sc5Cu3", "space_group": "P4/mmm", "property": "magnetic ordering temperature, exchange couplings and magnons", "method": {"name": "r²SCAN linear response, with a classical Monte Carlo", "program": "The DFT code and UppASD 6.0.2"}, "notes": ["The spins are turned slightly, with all the electrons free to relax, and the energy is mapped on E = −Σ J e·e over pairs of unit vectors, so a positive J favours parallel spins.", "The response is on a k-mesh of 320 points, with 172 empty bands and a smearing of 0.1 eV.", "The model leaves out anisotropy, which can hold a collinear order against a small gain.", "The Curie–Weiss temperature is much rougher than an ordering temperature, and can have the wrong sign where couplings compete.", "A coupling's neighbours are the number of such pairs that an atom of its first site has, on average.", "An element's sites are numbered as they come in the structure.", "The remaining notes are on the crystal's structure and ground state.", "r²SCAN can give a metal moments that are too large, or that the real one lacks, and can choose the wrong order."], "caution": "Some of these results are doubtful; see the notes after them.", "structure": {"cell": {"a": 3.231, "c": 14.661}, "sites": [["Sc", "1a", 0, 0, 0], ["Sc", "2g", 0, 0, 0.22], ["Sc", "2h", 0.5, 0.5, 0.3904], ["Cu", "1b", 0, 0, 0.5], ["Cu", "2h", 0.5, 0.5, 0.1111]], "relaxed_in": "r²SCAN", "starting_structure": "a calculated one from the Alexandria database"}, "values": {"neel_temperature_K": null, "mean_field_temperature_K": null, "curie_weiss_temperature_K": 24, "model_keeps_the_order": false, "magnon_bandwidth_meV": null, "mean_spins_with_what_they_induce_μB": {"Sc2": 0.25, "Sc3": 0.29}, "chief_couplings": [{"pair": "Sc3–Sc3", "distance_Å": 3.21, "neighbours": 1, "spins": "opposed", "J_meV": -2.04}, {"pair": "Sc3–Sc3", "distance_Å": 3.23, "neighbours": 2, "spins": "parallel", "J_meV": 1.57}, {"pair": "Sc3–Sc3", "distance_Å": 3.23, "neighbours": 2, "spins": "opposed", "J_meV": 0.06}, {"pair": "Sc3–Sc3", "distance_Å": 4.56, "neighbours": 4, "spins": "opposed", "J_meV": -2.86}, {"pair": "Sc3–Sc3", "distance_Å": 4.56, "neighbours": 4, "spins": "half opposed", "J_meV": -0.23}, {"pair": "Sc2–Sc2", "distance_Å": 3.23, "neighbours": 2, "spins": "parallel", "J_meV": 1.12}, {"pair": "Sc2–Sc2", "distance_Å": 3.23, "neighbours": 2, "spins": "opposed", "J_meV": -0.16}, {"pair": "Sc2–Sc2", "distance_Å": 4.57, "neighbours": 4, "spins": "opposed", "J_meV": -2.0}, {"pair": "Sc2–Sc2", "distance_Å": 6.46, "neighbours": 1, "spins": "parallel", "J_meV": 0.66}, {"pair": "Sc2–Sc2", "distance_Å": 6.46, "neighbours": 4, "spins": "parallel", "J_meV": 0.14}, {"pair": "Sc2–Sc2", "distance_Å": 7.22, "neighbours": 1, "spins": "opposed", "J_meV": -0.22}, {"pair": "Sc2–Sc2", "distance_Å": 7.22, "neighbours": 4, "spins": "parallel", "J_meV": 0.16}, {"pair": "Sc2–Sc2", "distance_Å": 7.22, "neighbours": 7, "spins": "71% opposed", "J_meV": -0.07}, {"pair": "Sc2–Sc3", "distance_Å": 3.38, "neighbours": 4, "spins": "half opposed", "J_meV": 4.3}, {"pair": "Sc2–Sc3", "distance_Å": 5.69, "neighbours": 8, "spins": "half opposed", "J_meV": {"from": -0.87, "to": 0.25}}]}, "ground_state": {"method": "r²SCAN", "program": "dft", "energy_above_hull_meV_per_atom": 48, "magnetic_order": "antiferromagnetic", "kind_of_order_is_decided_in_this_method": false}, "notes_on_the_results": {"notes": ["No d or f shell in it has a moment of over 0.25 μB, so the model takes the atoms with the largest moments for its spins. Such moments needn't act as rigid spins, so its temperatures may be far off.", "In this calculation it is a metal.", "All of one atom's couplings add up to: Sc2 +11.8, Sc3 +17.1 meV. In such a sum each counts as positive where it favours this order. The model fades them out between 7 and 14 Å, and each sum is of the faded ones, though the chief couplings are given whole. Couplings that aren't listed change these sums markedly. Pairs that the crystal's symmetry relates have different couplings in this order, which no Heisenberg model on a rigid lattice would give. The couplings are therefore averaged, and then add up to: Sc2 +11.9, Sc3 +17.0 meV. In the model, parallel spins lie 3.9 meV per spin above this order, with the structure held.", "Cooled in UppASD, the model ends in a spiral or canted state, 1.2 meV per spin below this order. That gain is 14.4% of the cooled state's energy. In that state the Sc2–Sc3 pairs at 3.38 Å that are opposed in this order have a mean cosine of +0.31, and the Sc2–Sc3 pairs at 3.38 Å that are parallel in this order have a mean cosine of +0.31. That is for the averaged couplings. With those that were calculated, a small turn lowers this order's energy markedly, so a canted state or another order may lie lower.", "In a classical Monte Carlo (UppASD) the cooled state orders at 31 K, against 68 K in mean field. Since that state isn't the collinear order that was calculated, neither of its temperatures is given as a value. Couplings from small turns may not hold so far from the calculated order, so they suggest only that turning some spins would lower it. Moments this small change their size as they turn, which the model leaves out, so the temperatures may be wrong by a factor of two or more.", "The remaining notes are on the crystal's structure and ground state.", "The magnetic order is undecided, since the lowest states are too close to rank with confidence."]}, "run_times": {"this_property": ["r²SCAN single point (16 atoms, 56 k-points, spin-polarised, light settings): 11 s on 16 vCPUs (AMD EPYC).", "r²SCAN single point with exchange couplings (16 atoms, 320 k-points, spin-polarised): 3.6 h on 16 vCPUs (AMD EPYC).", "UppASD, classical Heisenberg Monte Carlo temperature scan with the model's ground state (8 spins and 1,168 couplings per cell, supercells of some thousands of spins): 2.0 min on 16 vCPUs (AMD EPYC).", "Together these used 58 vCPU-hours."]}}